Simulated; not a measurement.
{"formula": "Sr6GaRu2O12", "space_group": "C2/m", "property": "magnetic moments under pressure", "method": {"name": "r²SCAN, from cells of slightly less and more volume with the shape and atoms relaxed, at 0 K", "program": "dft", "known_error": "In our tests of r²SCAN on three strongly magnetic metals, the net moment's fall with pressure was within 12% of the measured one in two of them, but three times too small in YFe₂, and in 29 crystals whose d ln m/d ln V was 1 or more, another meta-GGA found no magnetic order in half, and typically differed by a factor of two in the rest."}, "notes": ["The remaining notes are on the crystal's structure and ground state.", "Without a U, r²SCAN can turn an insulating oxide or halide with moments into a metal.", "r²SCAN can give a metal moments that are too large, or that the real one lacks, and can choose the wrong order."], "caution": "The crystal's structure or ground state is in some doubt; see the notes after the results.", "values": {"log_moment_slope_with_log_volume": 0.07, "hydrostatic_bulk_modulus_GPa": 130}, "structure": {"cell": {"a": 16.645, "b": 5.549, "c": 6.812, "beta": 114}, "sites": [["Sr", "4i", 0.1154, 0, 0.7093], ["Sr", "4i", 0.2109, 0, 0.2858], ["Sr", "4i", 0.4523, 0, 0.7158], ["Ga", "2a", 0, 0, 0], ["Ru", "4i", 0.3337, 0, 0.0006], ["O", "4e", 0.25, 0.25, 0], ["O", "4i", 0.0529, 0, 0.3166], ["O", "4i", 0.2794, 0, 0.681], ["O", "4i", 0.3857, 0, 0.3191], ["O", "8j", 0.0839, 0.2528, -0.0003]], "relaxed_in": "r²SCAN", "starting_structure": "a guess, made by putting other elements into another crystal's structure, and relaxing or resizing it with learned potentials"}, "ground_state": {"method": "r²SCAN", "program": "dft", "energy_above_hull_meV_per_atom": 1, "magnetic_order": "ferromagnetic", "kind_of_order_is_decided_in_this_method": false}, "notes_on_the_results": {"notes": ["With 2% less and more volume (steps of 0.02 in ln V), and the shape and atoms relaxed, in the same magnetic order, the pressure changes by +2.73 and −2.48 GPa, which is a bulk modulus of 130 GPa. Each 1% of volume changes a by 0.37%, b by 0.37% and c by 0.27%, and the angles too.", "The integral of the spin density's size, which is 0.25 μB per atom, changes by −0.14% when squeezed and by +0.13% when stretched, so d ln m/d ln V is 0.07. The net moment doesn't change.", "The remaining notes are on the crystal's structure and ground state.", "The magnetic order is undecided, since the lowest states are too close to rank with confidence.", "The ground state leaves out spin–orbit coupling, which is strong on Ru, and can change or remove the moments, and with them the order and any gap."]}, "run_times": {"this_property": ["r²SCAN relaxation in a fixed cell, 9 runs (21 atoms, 320 k-points, spin-polarised): from 82 s to 2.9 min (both of those: 4 steps) on 16 vCPUs (AMD EPYC), summing to 16 min."]}}